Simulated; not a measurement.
{"formula": "Na2InSbSe4", "space_group": "P2/m", "property": "electric field gradients and quadrupole couplings", "method": {"name": "r²SCAN+rVV10", "program": "dft", "known_error": "In our tests on 74 crystals, 83 quadrupole couplings of various elements lay typically 10% from the measured ones, and within 25% four times in five, though small ones can be far off."}, "notes": ["The gradients are for atoms at rest. Vzz is the tensor's principal value of largest size. A coupling is the size of eQVzz/h, for the isotope's tabulated quadrupole moment Q (Stone, IAEA, INDC(NDS)-0833, 2021). A site's number counts its element's sites in the structure's order.", "Spin–orbit coupling is left out, which can move the gradients at and beside In and Sb. In our tests it moved some heavy elements' by next to nothing, and Bi's in Bi₂Se₃ by over half.", "The remaining notes are on the crystal's structure and ground state.", "Without spin–orbit coupling, a narrow gap in r²SCAN+rVV10 of a compound of Sb, Te, Hg or Tl can be too wide as well as too narrow."], "structure": {"cell": {"a": 6.997, "b": 4.037, "c": 7.332, "beta": 108.55}, "sites": [["Na", "1a", 0, 0, 0], ["Na", "1e", 0.5, 0.5, 0], ["In", "1f", 0, 0.5, 0.5], ["Sb", "1g", 0.5, 0, 0.5], ["Se", "2m", 0.2328, 0, 0.7263], ["Se", "2n", 0.247, 0.5, 0.2666]], "relaxed_in": "r²SCAN+rVV10", "starting_structure": "a calculated one from the Alexandria database"}, "values": {"sites": {"Na1": {"Vzz_1e21_V_per_m2": -0.24, "asymmetry": 0.12, "isotope": "23Na", "quadrupole_coupling_size_MHz": 0.61, "highest_NQR_line_MHz": 0.306}, "Na2": {"Vzz_1e21_V_per_m2": -0.14, "asymmetry": 0.13, "isotope": "23Na", "quadrupole_coupling_size_MHz": 0.351, "highest_NQR_line_MHz": 0.176}, "In": {"Vzz_1e21_V_per_m2": -0.71, "asymmetry": 0.4, "isotope": "115In", "quadrupole_coupling_size_MHz": 13.2, "highest_NQR_line_MHz": 2.17}, "Sb": {"Vzz_1e21_V_per_m2": 1.17, "asymmetry": 0.44, "Vzz_axis": "at 53° to its shortest bond (to Se)", "isotope": "121Sb", "quadrupole_coupling_size_MHz": 15.4, "highest_NQR_line_MHz": 4.47}, "Se1": {"Vzz_1e21_V_per_m2": -4.46, "asymmetry": 0.35}, "Se2": {"Vzz_1e21_V_per_m2": 2.67, "asymmetry": 0.61}}}, "ground_state": {"method": "r²SCAN+rVV10", "program": "dft", "energy_above_hull_meV_per_atom": 21, "magnetic_order": "none"}, "notes_on_the_results": {"notes": ["By Löwdin's projections, Sb's p orbital along the axis of Vzz holds 0.79 electrons, and the two across it 0.78 each on average. These counts move charge from anions to cations, so they compare only between sites with like neighbours, and to about 0.03 electron. In our tests an imbalance of under 0.2 electron followed the gradient poorly."]}, "run_times": {"this_property": ["r²SCAN+rVV10 single point with electric field gradients (8 atoms, 200 k-points): 24 s on 4 vCPUs (Intel Xeon).", "r²SCAN+rVV10 single point (8 atoms, 200 k-points): 43 s on 4 vCPUs (Intel Xeon).", "Together these used 4.5 vCPU-minutes."]}}